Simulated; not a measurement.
{"formula": "Ba2Cu2Cd2S5", "space_group": "C2/m", "property": "surface energy and band edges", "of": {"face": "(1 0 0)", "termination": "Ba, with S at 0.10 Å beneath it as cut"}, "method": {"name": "r²SCAN on a slab, with HSE06 for the band edges that are marked so", "program": "dft", "known_error": "In our tests on ten faces, ionisation energies were on average 0.4 eV off in HSE06 and 0.8 in r²SCAN, and up to 1.1 and 1.7 too low (MgO), and seven faces' affinities 0.3 and 0.4 eV off on average, and up to 0.9 and 1.2; the surface energy is untested."}, "notes": ["The band edges are the crystal's own, and leave out the face's states in the gap.", "The cut breaks 15.9 Ba–S (3.23 to 3.47 Å) bonds per nm², for the two new faces together.", "The slab is bare and stoichiometric. A learned potential (PET-OMat) chose its cut and starting positions, from which r²SCAN relaxed it, with its middle held. A reconstruction may have been missed.", "The remaining notes are on the crystal's structure and ground state.", "r²SCAN puts Cu's and Ag's filled d levels too high, so such a compound's gap is typically 0.6 to 1.1 eV too narrow, and can close."], "structure": {"cell": {"a": 14.717, "b": 4.102, "c": 9.204, "beta": 113.58}, "sites": [["Ba", "4i", 0.3298, 0, 0.8038], ["Cu", "4i", 0.3759, 0, 0.4533], ["Cd", "4i", 0.0503, 0, 0.7572], ["S", "2a", 0, 0, 0], ["S", "4i", 0.1285, 0, 0.4409], ["S", "4i", 0.3369, 0, 0.1852]], "relaxed_in": "r²SCAN", "starting_structure": "a calculated one from the Open Quantum Materials Database", "slab": {"atoms": 33, "thickness_A": 20.2, "surface_cell": {"a": 4.1, "b": 9.2, "gamma": 90.0}}}, "values": {"surface_energy_J_per_m2": 0.53, "ionisation_energy_eV": 3.85, "electron_affinity_eV": 2.35, "ionisation_energy_hse06_eV": 4.39, "electron_affinity_hse06_eV": 2.2, "gap_at_face_eV": 1.35, "filled_surface_states_above_valence_top_eV": 0.15, "tensile_surface_stress_averaged_over_directions_N_per_m": 0.7, "outer_atoms_move_out_from_slab_middle_A": {"Ba": -0.35}}, "ground_state": {"method": "r²SCAN", "program": "dft", "energy_above_hull_meV_per_atom": 9, "magnetic_order": "none"}, "run_times": {"this_property": ["The learned potential PET-OMat, first guess at the structure, which DFT may not use (11 atoms): 9 s on 4 vCPUs (AMD EPYC).", "The learned potential PET-OMat, screening and relaxations of candidate slabs, 3 runs (at most 128 atoms): from 25 s (1 face) to 6.3 min (15 faces) on 16 vCPUs (AMD EPYC), summing to 7.4 min.", "r²SCAN relaxation in a fixed cell, 6 runs (cell with vacuum): from 26 s (22 atoms, 8 k-points, 4 steps) to 95 s (55 atoms, 8 k-points, 7 steps) on 16 vCPUs (Intel Xeon), summing to 5.6 min.", "r²SCAN single point, 7 runs: from 11 s (22 atoms, 3×3×3 k-mesh) to 1.7 min (66 atoms, 9 k-points, cell with vacuum) on 16 vCPUs (Intel Xeon), summing to 3.7 min.", "r²SCAN single point, 5 runs: from 18 s (11 atoms, 60 k-points) to 32 s (22 atoms, 15 k-points, cell with vacuum) on 4 vCPUs (Intel Xeon), summing to 2.1 min.", "r²SCAN single point with band energies, 3 runs (cell with vacuum): from 27 s (33 atoms, 15 k-points, bands at 21 k-points) to 3.5 min (66 atoms, 9 k-points, bands at 20 k-points) on 16 vCPUs (Intel Xeon), summing to 5.8 min.", "r²SCAN single point with band energies, 2 runs (11 atoms, bands at 1 k-point): 13 s (36 k-points) and 17 s (60 k-points) on 4 vCPUs (Intel Xeon).", "HSE06 single point with band energies (11 atoms, 60 k-points, bands at 5 k-points): 25 s on 16 vCPUs (Intel Xeon).", "HSE06 single point, 3 runs (cell with vacuum): from 44 s (33 atoms, 3 k-points) to 3.2 min (44 atoms, 4 k-points) on 16 vCPUs (Intel Xeon), summing to 4.7 min.", "Together these used 7.5 vCPU-hours.", "These runs were for 3 cuts of its faces together."]}}